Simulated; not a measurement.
{"formula": "KNbB2O6", "space_group": "Pmn2_1", "property": "orbital make-up of the electronic states", "method": {"name": "r²SCAN, with Löwdin's projections of the states", "program": "our DFT code", "known_error": "In our tests on 61 crystals, our DFT code and VASP agreed within 0.05 eV on a centre and 1 point on a share nine times in ten, but another choice of orbitals often changes a share by 10 to 60% of itself, and typically moves a centre by 0.1 eV, or by 0.3 for an early metal's d and 0.7 for a metal's p."}, "notes": ["Our DFT code projects the states on free atoms' orbitals, made orthogonal by Löwdin's method, and our own script averages over energy, so counts and shares are approximate.", "A shell's centre is the mean energy of the middle 80% of its filled states, over all its element's atoms, and its marks are the means around their 10% and 90% points. Its count includes its share of the bonds, so a formally empty shell has one too.", "What a shell has below the lowest energy that is counted, as in the 2s bands of N, O and F, is left out, so its count can be short.", "Energies are from the valence-band top, and states are counted down to −12 eV, or −17 for K 3p. A shell may have gaps between its marks, so its centre is a mean and needn't be a level. Weight in a distant band can pull a mark far out, and the centre too.", "The shares of the highest filled and the lowest empty state are means over any states that are degenerate with them. Those within 0.3 eV can differ, since a flatter band nearby can outweigh that state.", "The rest of the states lies in shells that aren't named, such as most elements' outer s, or in no orbital, as between the atoms. Most metals' empty p shells aren't projected on, so their neighbours' counts and shares take in part of that weight.", "The remaining notes are on the crystal's structure and ground state.", "In a wide-gap oxide of Ti, V, Nb, Ta, Mo or W, the gap in r²SCAN is typically 0 to 15% below the measured edge of absorption, by our tests."], "caution": "The crystal's structure or ground state is in some doubt; see the notes after the results.", "values": {"filled_shells": {"K 3p": {"electrons_per_atom": 6.0, "centre_eV": -11.52, "lower_mark_eV": -11.6, "upper_mark_eV": -11.5}, "Nb 4d": {"electrons_per_atom": 2.6, "centre_eV": -3.54, "lower_mark_eV": -6.2, "upper_mark_eV": -1.6}, "B 2p": {"electrons_per_atom": 1.0, "centre_eV": -4.49, "lower_mark_eV": -6.9, "upper_mark_eV": -2.2}, "O 2p": {"electrons_per_atom": 4.9, "centre_eV": -2.59, "lower_mark_eV": -6.1, "upper_mark_eV": -0.5}}, "shares_within_0.3_eV_of_the_valence_band_top_percent": {"O 2p": 97, "Nb 4d": 1, "B 2p": 1, "the rest": 1}, "shares_within_0.3_eV_of_the_conduction_band_bottom_percent": {"Nb 4d": 72, "O 2p": 16, "B 2p": 10, "the rest": 3}, "shares_of_the_highest_filled_state_percent": {"O 2p": 98, "Nb 4d": 1, "the rest": 1}, "shares_of_the_lowest_empty_state_percent": {"Nb 4d": 74, "O 2p": 13, "B 2p": 12, "the rest": 1}}, "structure": {"cell": {"a": 7.423, "b": 3.975, "c": 9.182}, "sites": [["K", "2a", 0, 0.0192, 0], ["Nb", "2a", 0, 0.2876, 0.3931], ["B", "4b", 0.1659, 0.5168, 0.6822], ["O", "2a", 0, 0.5461, 0.7538], ["O", "2a", 0, 0.8369, 0.3935], ["O", "4b", 0.1828, 0.3559, 0.5531], ["O", "4b", 0.1913, 0.3342, 0.2474]], "relaxed_in": "r²SCAN", "starting_structure": "a calculated one from the Materials Project"}, "ground_state": {"method": "r²SCAN", "program": "our DFT code", "energy_above_hull_meV_per_atom": 10, "magnetic_order": "none"}, "notes_on_the_results": {"notes": ["The highest energy at which K 3p holds most of the states is −11.42 eV, and the next band begins 3.55 eV above that.", "The remaining notes are on the crystal's structure and ground state.", "The crystal's relaxation moved far from the starting structure."]}, "run_times": {"this_property": ["Our DFT code, r²SCAN single point with density of states (20 atoms, 84 k-points, 672-point k-mesh for the density of states): 35 s on 16 vCPUs (AMD EPYC)."]}}